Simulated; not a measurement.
{"formula": "Ca6SbSe4", "space_group": "Cmcm", "property": "electric field gradients and quadrupole couplings", "method": {"name": "r²SCAN+rVV10", "program": "dft", "known_error": "In our tests on 74 crystals, none a known magnet or with a U, 83 quadrupole couplings lay typically 10% from the measured ones, but small ones can be far off, and in four salts with nearly degenerate d orbitals Fe's Mössbauer splittings were mostly 1.6 to 3 times too large."}, "notes": ["The gradients are for atoms at rest. Vzz is the tensor's principal value of largest size. A coupling is the size of eQVzz/h, for the isotope's tabulated quadrupole moment Q (Stone, IAEA, INDC(NDS)-0833, 2021). A site's number counts its element's sites in the structure's order.", "Spin–orbit coupling is left out, which can move the gradients at and beside Sb. In our tests it moved some heavy elements' by next to nothing, and Bi's in Bi₂Se₃ by over half.", "The gradients are those of the magnetic state, whose order, uneven filling of the orbitals or slight distortion can give a site a gradient or an asymmetry that the structure's symmetry forbids. Where it makes a site's atoms differ, the largest is given. An NQR line leaves out the hyperfine field of that order, which would split it.", "The remaining notes are on the crystal's structure and ground state.", "r²SCAN+rVV10 can give a metal moments that are too large, or that the real one lacks, and can choose the wrong order."], "caution": "Some of these results are doubtful; see the notes after them.", "values": {"sites": {"Ca1": {"Vzz_1e21_V_per_m2": -1.22, "asymmetry": 0.2, "isotope": "43Ca", "quadrupole_coupling_size_MHz": 1.21, "highest_NQR_line_MHz": 0.258}, "Ca2": {"Vzz_1e21_V_per_m2": 0.49, "asymmetry": 0.76, "isotope": "43Ca", "quadrupole_coupling_size_MHz": 0.483, "highest_NQR_line_MHz": 0.097}, "Ca3": {"Vzz_1e21_V_per_m2": 1.88, "asymmetry": 0.25, "isotope": "43Ca", "quadrupole_coupling_size_MHz": 1.85, "highest_NQR_line_MHz": 0.395}, "Ca4": {"Vzz_1e21_V_per_m2": -0.8, "asymmetry": 0.9, "isotope": "43Ca", "quadrupole_coupling_size_MHz": 0.792, "highest_NQR_line_MHz": 0.155}, "Sb": {"Vzz_1e21_V_per_m2": -13.9, "asymmetry": 0.77, "Vzz_axis": "along a", "isotope": "121Sb", "quadrupole_coupling_size_MHz": 182, "highest_NQR_line_MHz": 50.1}, "Se1": {"Vzz_1e21_V_per_m2": -2.02, "asymmetry": 0.69}, "Se2": {"Vzz_1e21_V_per_m2": -1.78, "asymmetry": 0.2}}}, "structure": {"cell": {"a": 4.252, "b": 13.724, "c": 21.015}, "sites": [["Ca", "4a", 0, 0, 0], ["Ca", "4c", 0, 0.1681, 0.25], ["Ca", "8f", 0, 0.2707, 0.5873], ["Ca", "8f", 0, 0.4563, 0.1664], ["Sb", "4c", 0, 0.8357, 0.25], ["Se", "8f", 0, 0.0926, 0.1228], ["Se", "8f", 0, 0.3622, 0.0426]], "relaxed_in": "r²SCAN+rVV10", "starting_structure": "a calculated one from the Alexandria database"}, "ground_state": {"method": "r²SCAN+rVV10", "program": "dft", "energy_above_hull_meV_per_atom": 52, "magnetic_order": "ferromagnetic", "kind_of_order_is_decided_in_this_method": false}, "notes_on_the_results": {"notes": ["By Löwdin's projections, Sb's p orbital along the axis of Vzz holds 1.47 electrons, and the two across it 1.42 each on average. These counts move charge from anions to cations, so they compare only between sites with like neighbours, and to about 0.03 electron. In our tests an imbalance of under 0.2 electron followed the gradient poorly.", "At Ca1, Ca2, Ca3, Ca4, Se1 and Se2, a coarser mesh of k-points may change the gradient by up to a quarter, or by 0.04 × 10²¹ V/m² where it is small.", "Where the asymmetry is near 1, Vzz's sign and axis say little.", "The remaining notes are on the crystal's structure and ground state.", "The magnetic order is undecided, since a rougher run with opposed spins, which are slight within the atomic spheres, ended near or below parallel spins and wasn't followed up.", "The ground state's bands, in r²SCAN+rVV10, touch or overlap only slightly, and that functional can close a real gap."]}, "run_times": {"this_property": ["r²SCAN+rVV10 single point with electric field gradients, 2 runs (22 atoms, spin-polarised): 57 s (160 k-points) and 4.9 min (300 k-points) on 16 vCPUs.", "r²SCAN+rVV10 single point (22 atoms, 160 k-points, spin-polarised): 2.8 min on 16 vCPUs (AMD EPYC).", "Together these used 2.3 vCPU-hours."]}}